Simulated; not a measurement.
{"formula": "Na3TlPa2Te6", "space_group": "C2/m", "property": "magnetic ground state among collinear orders", "method": {"name": "r²SCAN+rVV10", "program": "dft", "known_error": "On compounds of Ce, Yb and the actinides in our tests, it told rightly whether a magnet has a net moment or is an antiferromagnet in 29 of 41, and gave moments to 30 of 43 that have no magnetic order. Its competing phases and elements may have used any of our builds. Put on one zero, their energies agreed within 0.13 meV per atom in nine of ten, but about one magnetic run in fifty ended in another state."}, "notes": ["The moments are spins alone, and a site's is that within a sphere whose radius is about 0.4 of its atom's shortest bond.", "A label such as Te3 counts that element's sites, in the structure's order.", "The values with spin–orbit coupling rest on a further run, with no atom moved and the spins started along c. All the others leave it out.", "Few compounds of Pa have been made, so a missing competing phase is likelier than usual.", "A partly filled 5f shell has several states in r²SCAN, and a calculation can end in one that is up to 0.1 eV per atom above the lowest, with another gap and another ranking of the magnetic orders.", "The moments on protactinium are the spins alone, without the orbital moment, which opposes the spin and is usually as large or larger. The real moments on protactinium, and their order, may be quite different, or they may vanish.", "The fillings of the 5f orbitals in these states weren't compared, so some of the difference between them may not be a coupling of the spins.", "With moments on an open 5f shell, the gap in r²SCAN+rVV10 was typically one to two thirds of HSE06's in our tests, both without spin–orbit coupling, which may narrow them.", "With spin–orbit coupling a gap in r²SCAN+rVV10 is usually too narrow, so it needn't be nearer the real one than the gap without."], "caution": "Some of these results are doubtful; see the notes after them.", "structure": {"cell": {"a": 19.516, "b": 4.516, "c": 9.263, "beta": 100.79}, "sites": [["Na", "2a", 0, 0, 0], ["Na", "4i", 0.3453, 0, 0.6602], ["Tl", "2c", 0, 0, 0.5], ["Pa", "4i", 0.3368, 0, 0.1672], ["Te", "4i", 0.1711, 0, 0.0747], ["Te", "4i", 0.1765, 0, 0.6108], ["Te", "4i", 0.4901, 0, 0.23]], "relaxed_in": "r²SCAN+rVV10", "starting_structure": "a calculated one from the Alexandria database"}, "values": {"magnetic_order": "antiferromagnetic", "kind_of_order_is_decided_in_this_method": true, "net_moment_μB_per_formula_unit": 0.0, "site_moments_μB": {"Pa": [1.04, -1.04], "Te3": [0.03, -0.03]}, "with_spin_orbit": {"sizes_of_spin_moments_μB": {"Pa": 0.94}}, "without_it_on_the_same_k_points": {"sizes_of_spin_moments_μB": {"Pa": 1.04}}, "list_of_orders": [{"order": "the ground state's order (spins opposed in all of the Pa–Pa pairs at 4.42 Å, half at 4.66 Å, none at 7.64 Å and half at 7.95 Å)", "energy_meV_per_magnetic_atom": -50}, {"order": "spins opposed in all of the Pa–Pa pairs at 4.42 Å, half at 4.66 Å, all at 7.64 Å and half at 7.95 Å", "energy_meV_per_magnetic_atom": -49}, {"order": "parallel spins", "energy_meV_per_magnetic_atom": 0}, {"order": "spins opposed in none of the Pa–Pa pairs at 4.42 Å, none at 4.66 Å, all at 7.64 Å and none at 7.95 Å", "energy_meV_per_magnetic_atom": 0.4}]}, "ground_state": {"method": "r²SCAN+rVV10", "program": "dft", "energy_above_hull_meV_per_atom": 46}, "notes_on_the_results": {"notes": ["By their coarse meshes of k-points, the list's energies can be several meV off.", "Spins are opposed in all of the Pa–Pa pairs at 4.52 Å and in half at 4.72 Å. The spins form (110) layers 1.4 to 3.0 Å apart, two up and two down.", "This is the lowest state found from 11 collinear starts. The list's distances and energies, per Pa, are from rougher runs with fewer k-points, on the structure relaxed from parallel spins. With the two compared states relaxed and with the full k-points, this state lies 68 meV per Pa below parallel spins. The list leaves out further states, from +0.6 up. In the list, the states at 0 and +0.4 are metals.", "The ground state's band edges weren't searched for again with spin–orbit coupling, so its gap with that may be too wide."]}}